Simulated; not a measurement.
{"formula": "Fe3O2(O2)3", "space_group": "R-3m", "property": "magnetic ground state among collinear orders", "method": {"name": "r²SCAN+U (U = 2.5 eV on Fe)", "program": "dft", "known_error": "On oxides and halides with a U in our tests, it told rightly whether a magnet has a net moment or is an antiferromagnet in 158 of 184, missed measured ordered moments by 0.3 μB on average, and gave an order to 10 of 11 that really have none. Its competing phases and elements may have used one too. Put on one zero, their energies agreed within 0.13 meV per atom in nine of ten, but about one magnetic run in fifty ended in another state."}, "notes": ["The moments are spins alone, and a site's is that within a sphere whose radius is about 0.4 of its atom's shortest bond.", "A label such as O1 counts that element's sites, in the structure's order.", "The crystal's O₂ or O₃ groups have unpaired electrons, which r²SCAN+U spreads into a band. The superoxides of K, Rb and Cs are really insulators (Kováčik et al., 2012, arXiv:1206.1423), and this crystal may well be one too."], "caution": "Some of these results are doubtful; see the notes after them.", "structure": {"cell": {"a": 6.617, "c": 9.422}, "sites": [["Fe", "9d", 0.5, 0, 0.5], ["O", "6c", 0, 0, 0.1368], ["O", "18f", 0.3956, 0, 0]], "relaxed_in": "r²SCAN+U (U = 2.5 eV on Fe)", "starting_structure": "a calculated one, made by putting other elements into a structure from the Materials Project or the Crystallography Open Database and relaxing it with the learned potential PET-OMat"}, "values": {"magnetic_order": "antiferromagnetic", "kind_of_order_is_decided_in_this_method": true, "net_moment_μB_per_formula_unit": 0.0, "site_moments_μB": {"Fe": [3.86, -3.86, 3.81, -3.81], "O1": [0.08, -0.08], "O2": [0.26, -0.26, 0.16, -0.16, 0.0]}, "list_of_orders": [{"order": "the ground state's order (spins opposed in 2/3 of the Fe–Fe pairs at 3.33 Å, 2/3 at 3.68 Å and 1/3 at 4.96 Å)", "energy_meV_per_magnetic_atom": -155}, {"order": "spins opposed in 2/3 of the Fe–Fe pairs at 3.33 Å, 2/3 at 3.68 Å and none at 4.96 Å", "energy_meV_per_magnetic_atom": -153}, {"order": "spins opposed in 2/3 of the Fe–Fe pairs at 3.33 Å, 1/3 at 3.68 Å and 2/3 at 4.96 Å", "energy_meV_per_magnetic_atom": -122}, {"order": "spins opposed in 2/3 of the Fe–Fe pairs at 3.33 Å, 1/3 at 3.68 Å and all at 4.96 Å", "energy_meV_per_magnetic_atom": -118}, {"order": "parallel spins", "energy_meV_per_magnetic_atom": 0}]}, "ground_state": {"method": "r²SCAN+U", "program": "dft", "energy_above_hull_meV_per_atom": 257}, "notes_on_the_results": {"notes": ["By their coarse meshes of k-points, the list's energies can be several meV off.", "Spins are opposed in 2/3 of the Fe–Fe pairs at 3.31 Å and in 2/3 at 3.68 Å.", "This is the lowest state found from eight collinear starts. The list's distances and energies, per Fe, are from rougher runs with fewer k-points, on the structure relaxed from parallel spins. With the two compared states relaxed and with the full k-points, this state lies 168 meV per Fe below parallel spins. The list leaves out further states, from −85 up.", "By our own fit to the orders' energies, the Fe–Fe pairs at 3.33 Å favour opposed spins, yet this order has 1/3 of them parallel. So a non-collinear order, which this search leaves out, may be lower.", "In its magnetic order, a distortion strains the crystal by up to 0.7% and shifts atoms by up to 0.02 Å, which is averaged out in the structure that is given. Before that averaging, 1/3 of Fe has 6 O (2 at 1.94, 2 at 2.06 and 2 at 2.08 Å) and 2/3 has 6 O at 1.90 to 2.10 Å.", "The electrons with a U may settle in several states, and this is the lowest that a search found in this cell."]}}